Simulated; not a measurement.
{"formula": "YCo2Ni", "space_group": "R-3m", "property": "orbital make-up of the electronic states", "method": {"name": "r²SCAN, with Löwdin's projections of the states", "program": "our DFT code", "known_error": "In our tests on 61 crystals, our DFT code and VASP agreed within 0.05 eV on a centre and 1 point on a share nine times in ten, but another choice of orbitals often changes a share by 10 to 60% of itself, and typically moves a centre by 0.1 eV, or by 0.3 for an early metal's d and 0.7 for a metal's p."}, "notes": ["Our DFT code projects the states on free atoms' orbitals, made orthogonal by Löwdin's method, and our own script averages over energy, so counts and shares are approximate.", "A shell's centre is the mean energy of the middle 80% of its filled states, over all its element's atoms, and its marks are the means around their 10% and 90% points. Its count includes its share of the bonds, so a formally empty shell has one too.", "Energies are from the Fermi level, and states are counted down to −12 eV, or −17 for Y 4d. A shell may have gaps between its marks, so its centre is a mean and needn't be a level. Weight in a distant band can pull a mark far out, and the centre too.", "Densities of states are of both spins, and are converged to about 5%, except beside narrow peaks and in dips. Those at the Fermi level are averaged over about 0.1 eV, so beside a steep edge they take in its tail.", "The rest of the states lies in shells that aren't named, such as most elements' outer s, or in no orbital, as between the atoms. Most metals' empty p shells aren't projected on, so their neighbours' counts and shares take in part of that weight.", "The d shell of Y is wide enough to take in part of the neighbours' states, so its weight in the filled states and at the Fermi level can be too high.", "The remaining notes are on the crystal's structure and ground state.", "r²SCAN puts the magnetic metals Cr, Fe and Co too low in energy beside many of their compounds, so one that has been made can seem unstable, most of all where that element is among its competing phases.", "r²SCAN can give a metal moments that are too large, or that the real one lacks, and can choose the wrong order."], "structure": {"cell": {"a": 4.881, "c": 25.151}, "sites": [["Y", "3a", 0, 0, 0], ["Y", "6c", 0, 0, 0.1393], ["Co", "18h", 0.1667, 0.8333, 0.2531], ["Ni", "3b", 0, 0, 0.5], ["Ni", "6c", 0, 0, 0.3332]], "relaxed_in": "r²SCAN", "starting_structure": "a calculated one from the Open Quantum Materials Database"}, "values": {"filled_shells": {"Y 4d": {"electrons_per_atom": 2.4, "centre_eV": -2.4, "lower_mark_eV": -4.6, "upper_mark_eV": -0.6}, "Co 3d": {"electrons_per_atom": 7.8, "centre_eV": -2.3, "lower_mark_eV": -3.9, "upper_mark_eV": -0.6}, "Ni 3d": {"electrons_per_atom": 8.9, "centre_eV": -1.7, "lower_mark_eV": -3.2, "upper_mark_eV": -0.5}}, "states_at_the_fermi_level_per_eV_per_atom": 0.5, "mean_states_per_eV_per_atom_in_ranges_from_the_fermi_level": {"−1.5 to 0 eV": 1.61, "−0.3 to 0 eV": 1.09, "0 to 0.3 eV": 0.42, "0 to 1.5 eV": 0.77}, "shares_at_the_fermi_level_percent": {"Co 3d": 54, "Ni 3d": 24, "Y 4d": 12, "the rest": 10}, "states_at_the_fermi_level_per_eV_per_atom_of_its_element": {"Y 4d": 0.24, "Co 3d": 0.53, "Ni 3d": 0.48}}, "ground_state": {"method": "r²SCAN", "program": "our DFT code", "energy_above_hull_meV_per_atom": 32, "magnetic_order": "antiferromagnetic"}, "notes_on_the_results": {"notes": ["Within 1.5 eV of the Fermi level the density of states, per eV and atom and averaged over about 0.1 eV, is highest (2.01) at −0.95 eV. Within 1.5 eV of the Fermi level it is lowest (0.38) at +0.10 eV."]}, "run_times": {"this_property": ["Our DFT code, r²SCAN single point with density of states (12 atoms, 9×9×9 k-mesh, 16×16×16 k-mesh for the density of states, spin-polarised): 3.5 min on 16 vCPUs (AMD EPYC)."]}}